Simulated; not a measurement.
{"material": "amorphous Nb₅₂Ge₂₄Ti₂₄ oxide", "family": "optical oxide films and glasses", "design": {"base": "Nb", "second": "Ti", "second_percent": 24, "third": "Ge", "third_percent": 24, "fourth": null, "fourth_percent": 0}, "nominal_atomic_percent": {"Ge": 7.36, "Nb": 15.95, "O": 69.33, "Ti": 7.36}, "method": "One cell of this glass, which learned potentials quenched from the melt and DFT then relaxed. One cell's values scatter about the glass's. Springs kept the hot anions from pairing. So fast a quench leaves more disorder than a real glass has, and the composition may really crystallise or unmix. VASP then calculated the cells in r²SCAN+rVV10 at one k-point, without spin. A cell counts as relaxed if no force is over 0.15 eV/Å. A learned potential proposes how the ions follow a strain or a field, and directions in which it slides are pinned. That can leave one cell's modulus a fifth too high. The moduli are Voigt's averages, an upper bound. Neighbours are counted within 1.32 times the cation's usual distance to its three nearest anions, and their means are over the cations. The mean bond length averages each kind of bond's median. The formation energy is from the elements' crystals and molecules, whose runs had their own cutoff and k-meshes, with no correction. The electrons' responses are plain r²SCAN's. The spectrum is of independent electrons on a finer mesh, with the empty bands raised by HSE06's shift. Tauc's line is fitted where α is 30,000 to 200,000 per cm, and no gap is given where it ends well below the cells' lowest transitions. The index is at 633 nm, from ε∞ in a finite field, with that spectrum's dispersion.", "check_against_measurements": {"summary": "Against measurements on dense films and bulk glasses of oxides and oxynitrides, this method's mean error, and its root-mean-square error in a change, were: density 1% low and 5% (45 cases); Young's modulus 18% low and 21% (29 cases); index 1% high and 3% (34 cases); dielectric constant κ 3% low and 37% (76 cases); Tauc gap 13% low and 23% (31 cases, and 1 with no value). Over amorphous materials of all sorts, they were 1% high and 2% for 50 bond lengths, and 1% high and 13% for 53 coordination numbers. No formation energy or thermal conductivity was compared.", "properties": {"density": {"bar": "met", "least_change_taken_as_resolved": "12%"}, "Young's modulus": {"bar": "missed, with an error in a change of 21% (23% among films), against a bar of 11% and 64% for predicting no change", "least_change_taken_as_resolved": "26%"}, "refractive index": {"bar": "missed, with an error in a change of 4.1% among films, against a bar of 3.5% and 19% for predicting no change", "least_change_taken_as_resolved": "7%"}, "dielectric constant κ": {"bar": "missed, with an error in a change of 37% (45% among films), against a bar of 15% and 90% for predicting no change", "least_change_taken_as_resolved": "57%"}, "Tauc gap": {"bar": "missed, with an error in a change of 23%, against a bar of 9% and 39% for predicting no change", "least_change_taken_as_resolved": "26%"}, "mean bond length": {"bar": "missed, with an error in a change of 2.7% among films, against a bar of 2% and 22% for predicting no change", "least_change_taken_as_resolved": "4%"}, "mean coordination number": {"bar": "missed, with an error in a change of 13% (15% among films), against a bar of 10% and 69% for predicting no change", "least_change_taken_as_resolved": "17%"}}}, "atoms_in_the_cell": {"Ge": 7, "Nb": 16, "O": 68, "Ti": 7}, "density_g_per_cm3": 4.351, "youngs_modulus_gpa": 90.039, "mean_coordination": 5.4, "mean_bond_length_angstrom": 1.923, "formation_energy_ev_per_atom": -2.7, "static_dielectric_constant": 19.243, "refractive_index": 2.156, "tauc_gap_ev": 4.22, "bulk_modulus_gpa": 73.042, "shear_modulus_gpa": 34.776, "electronic_dielectric_constant": 4.42, "hse06_gap_between_levels_at_gamma_ev": 4.207, "failures": [], "structure_from_the_learned_potential": {"cubic_cell_side_angstrom": 10.969, "positions_angstrom": {"Ge": [[9.116, 1.665, 7.042], [2.536, 6.867, 8.326], [3.889, 8.898, 6.002], [4.111, 8.788, 0.262], [9.33, 4.055, 4.927], [5.654, 5.227, 1.907], [9.459, 6.419, 8.791]], "Nb": [[1.78, 3.943, 4.699], [0.733, 4.177, 7.623], [9.182, 0.605, 0.031], [7.962, 1.773, 3.377], [8.262, 7.126, 3.699], [9.432, 9.728, 5.177], [5.775, 2.723, 7.662], [6.124, 2.586, 0.026], [7.01, 5.817, 6.588], [3.315, 2.345, 1.981], [0.748, 9.058, 10.012], [6.721, 10.064, 2.223], [8.784, 5.189, 0.977], [1.847, 0.28, 4.163], [0.308, 7.896, 2.373], [3.043, 6.991, 3.242]], "O": [[1.993, 3.112, 0.981], [10.95, 4.213, 5.68], [1.301, 3.247, 9.101], [5.492, 9.122, 6.643], [6.421, 1.95, 4.479], [10.101, 4.843, 8.491], [3.629, 5.641, 8.9], [7.669, 9.289, 8.577], [8.265, 10.328, 1.119], [9.503, 0.789, 8.783], [10.276, 4.145, 0.854], [10.387, 7.894, 9.071], [8.482, 6.769, 7.407], [5.95, 4.099, 9.61], [8.722, 10.954, 6.618], [0.447, 3.403, 3.25], [9.928, 8.393, 3.699], [2.526, 1.082, 8.935], [2.119, 5.759, 4.473], [8.025, 8.502, 5.081], [6.075, 6.811, 8.146], [1.631, 1.106, 2.397], [7.136, 8.322, 2.531], [8.578, 6.106, 10.312], [10.786, 2.253, 7.423], [3.594, 7.867, 1.61], [5.007, 10.336, 8.988], [10.172, 9.044, 6.747], [9.344, 5.808, 4.409], [3.85, 0.991, 3.41], [4.385, 1.474, 0.538], [4.847, 7.957, 9.869], [5.083, 3.557, 1.559], [1.708, 1.788, 5.051], [5.469, 6.057, 0.407], [7.554, 2.293, 7.65], [2.87, 9.941, 10.663], [0.171, 10.577, 4.573], [0.502, 9.072, 0.941], [5.856, 10.328, 3.951], [1.373, 6.438, 2.13], [0.084, 1.415, 10.749], [3.959, 7.829, 4.656], [9.576, 1.573, 1.737], [9.794, 9.892, 10.218], [9.148, 2.226, 5.31], [5.184, 1.897, 9.309], [1.929, 7.594, 9.807], [7.471, 3.825, 0.677], [2.993, 8.238, 7.351], [9.505, 6.755, 1.942], [4.913, 1.573, 6.541], [1.228, 6.041, 7.59], [8.43, 10.957, 3.796], [7.291, 5.676, 2.412], [8.164, 4.406, 6.235], [8.655, 3.57, 3.325], [1.684, 8.621, 3.44], [4.475, 5.778, 3.033], [0.773, 10.362, 8.723], [3.311, 10.446, 5.388], [6.789, 1.34, 1.967], [7.579, 1.49, 10.46], [6.736, 6.415, 4.909], [5.612, 4.457, 6.93], [5.356, 9.862, 0.956], [2.318, 3.833, 6.5], [3.192, 3.479, 3.487]], "Ti": [[9.369, 9.834, 8.271], [5.902, 8.87, 8.404], [0.67, 1.45, 9.007], [5.051, 0.743, 4.754], [3.872, 0.48, 9.852], [0.239, 2.659, 1.655], [5.287, 5.878, 9.573]]}}, "structure_relaxed_by_dft": {"cubic_cell_side_angstrom": 10.926, "positions_angstrom": {"Ge": [[9.075, 1.665, 7.016], [2.536, 6.829, 8.315], [3.883, 8.867, 5.99], [4.076, 8.746, 0.233], [9.307, 4.05, 4.905], [5.634, 5.2, 1.888], [9.434, 6.403, 8.742]], "Nb": [[1.795, 3.924, 4.693], [0.737, 4.161, 7.606], [9.166, 0.587, 0.027], [7.944, 1.776, 3.328], [8.212, 7.105, 3.678], [9.391, 9.685, 5.169], [5.746, 2.738, 7.639], [6.116, 2.539, 0.042], [6.984, 5.813, 6.542], [3.301, 2.325, 1.975], [0.79, 9.037, 9.995], [6.675, 10.025, 2.207], [8.75, 5.181, 0.953], [1.836, 0.261, 4.144], [0.298, 7.873, 2.371], [3.026, 6.971, 3.232]], "O": [[1.984, 3.116, 0.976], [10.92, 4.207, 5.676], [1.273, 3.224, 9.104], [5.496, 9.085, 6.627], [6.367, 1.987, 4.418], [10.048, 4.805, 8.474], [3.621, 5.577, 8.861], [7.677, 9.227, 8.586], [8.23, 10.294, 1.13], [9.47, 0.8, 8.791], [10.229, 4.119, 0.832], [10.371, 7.862, 9.051], [8.467, 6.757, 7.347], [5.965, 4.073, 9.542], [8.69, 10.902, 6.63], [0.444, 3.408, 3.255], [9.863, 8.381, 3.678], [2.512, 1.067, 8.842], [2.112, 5.737, 4.469], [7.966, 8.468, 5.076], [6.078, 6.79, 8.117], [1.597, 1.11, 2.378], [7.093, 8.279, 2.503], [8.52, 6.105, 10.256], [10.761, 2.221, 7.38], [3.56, 7.862, 1.606], [5.014, 10.307, 8.966], [10.144, 8.983, 6.721], [9.324, 5.808, 4.391], [3.813, 0.952, 3.368], [4.346, 1.439, 0.538], [4.81, 7.919, 9.796], [5.047, 3.535, 1.542], [1.707, 1.777, 5.026], [5.464, 6.051, 0.392], [7.525, 2.305, 7.633], [2.828, 9.91, 10.594], [0.138, 10.554, 4.547], [0.527, 9.072, 0.964], [5.818, 10.294, 3.936], [1.361, 6.408, 2.132], [0.113, 1.358, 10.746], [3.966, 7.79, 4.647], [9.516, 1.574, 1.742], [9.779, 9.836, 10.208], [9.108, 2.215, 5.278], [5.136, 1.918, 9.286], [1.943, 7.546, 9.813], [7.426, 3.809, 0.673], [2.981, 8.214, 7.345], [9.486, 6.731, 1.914], [4.901, 1.563, 6.522], [1.204, 6.031, 7.575], [8.364, 0.002, 3.797], [7.275, 5.651, 2.391], [8.143, 4.397, 6.216], [8.622, 3.572, 3.301], [1.665, 8.591, 3.463], [4.444, 5.746, 3.008], [0.746, 10.301, 8.659], [3.288, 10.407, 5.38], [6.727, 1.349, 1.929], [7.533, 1.443, 10.404], [6.692, 6.378, 4.845], [5.592, 4.465, 6.901], [5.321, 9.827, 0.927], [2.331, 3.818, 6.505], [3.211, 3.456, 3.497]], "Ti": [[9.368, 9.783, 8.259], [5.905, 8.829, 8.386], [0.668, 1.439, 8.975], [5.036, 0.776, 4.73], [3.853, 0.488, 9.787], [0.244, 2.645, 1.662], [5.289, 5.826, 9.519]]}}, "run_times": ["melt and quench on the learned potential PET-MAD-S 1.6 (with VASP's single points, to correct its pressure), 6 runs (98 to 104 atoms): 6,777 to 8,440 s each on 4 vCPUs (AMD EPYC).", "r²SCAN+rVV10 relaxation in VASP, 6 runs (98 to 104 atoms): 574 to 2,144 s each on 16 vCPUs (AMD EPYC, Intel Xeon).", "r²SCAN response to a field in VASP, 4 runs (98 to 101 atoms): 3,255 to 4,077 s each on 16 vCPUs (AMD EPYC, Intel Xeon).", "r²SCAN+rVV10 force constants in VASP, 4 runs (98 to 101 atoms): 1,203 to 2,041 s each on 16 vCPUs (AMD EPYC).", "r²SCAN+rVV10 elastic constants in VASP, 6 runs (98 to 104 atoms): 1,847 to 3,117 s each on 16 vCPUs (AMD EPYC, Intel Xeon).", "HSE06 levels in VASP, 4 runs (98 to 101 atoms): 279 to 486 s each on 16 vCPUs (AMD EPYC, Intel Xeon).", "r²SCAN optical spectrum in VASP, 4 runs (98 to 101 atoms): 1,080 to 1,907 s each on 16 vCPUs (AMD EPYC)."]}